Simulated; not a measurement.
{"formula": "NaTl3U2S6", "space_group": "C2/m", "property": "plasma frequency and Fermi velocity", "method": {"name": "r²SCAN+rVV10", "program": "The DFT code and BoltzTraP2 26.3.1", "known_error": "In our tests on 28 metals, its plasma frequencies missed the measured ones by 13% in the median and were mostly too high, most of all in the magnets Fe and FeSn, at 1.7 and 2.6 times the measured."}, "notes": ["BoltzTraP2 interpolated the bands from 557 irreducible k-points. The sums over the Fermi surface are at 300 K, without spin–orbit coupling. The plasma frequency is Drude's, unscreened. All electrons are taken to have one mean free path λ, which isn't calculated. Correlations that make electrons heavier are left out.", "In reality an actinide's 5f bands are much changed by spin–orbit coupling and by correlation, which are left out, so these figures are only a rough guide wherever those bands reach the Fermi level.", "These are the figures of the magnetic order that is given, and can change much with that order.", "The remaining notes are on the crystal's structure and ground state.", "A partly filled 5f shell has several states in r²SCAN, and a calculation can end in one that is up to 0.1 eV per atom above the lowest, with another gap and another ranking of the magnetic orders.", "The ground state's moments on uranium are the spins alone, without the orbital moments that spin–orbit coupling brings. The real moments on uranium, and their order, may be quite different, or they may vanish.", "r²SCAN puts the filled 5f levels of uranium too high and the empty ones too low, which can close a gap, and then makes its magnetic order unreliable.", "r²SCAN+rVV10 can give a metal moments that are too large, or that the real one lacks, and can choose the wrong order."], "caution": "Some of these results are doubtful; see the notes after them.", "values": {"plasma_frequency_eV": 0.44, "rms_fermi_velocity_1e5_m_per_s": 0.74, "resistivity_times_mean_free_path_1e-16_ohm_m2": 234, "lowest_plasma_frequency_eV": 0.18, "highest_plasma_frequency_eV": 0.67, "resistivity_times_mean_free_path_along_best_axis_1e-16_ohm_m2": 138, "resistivity_times_mean_free_path_along_worst_axis_1e-16_ohm_m2": 652, "spin_polarisation_of_current_percent": 100}, "structure": {"cell": {"a": 18.866, "b": 4.073, "c": 8.701, "beta": 109.63}, "sites": [["Na", "2a", 0, 0, 0], ["Tl", "2c", 0, 0, 0.5], ["Tl", "4i", 0.3463, 0, 0.1734], ["U", "4i", 0.335, 0, 0.6813], ["S", "4i", 0.1691, 0, 0.1141], ["S", "4i", 0.1797, 0, 0.5449], ["S", "4i", 0.4778, 0, 0.7571]], "relaxed_in": "r²SCAN+rVV10", "starting_structure": "a calculated one from the Alexandria database"}, "ground_state": {"method": "r²SCAN+rVV10", "program": "dft", "energy_above_hull_meV_per_atom": 38, "magnetic_order": "ferromagnetic", "kind_of_order_is_decided_in_this_method": false}, "notes_on_the_results": {"notes": ["The plasma frequency is 0.67 eV along b, 0.31 at 3° from a and 0.18 at 3° from the normal to the ab plane, with a root mean square of 0.44.", "The resistivity times λ is 138 × 10⁻¹⁶ Ω m² along b, 249 at 2° from a and 652 at 2° from the normal to the ab plane, with a harmonic mean of 234.", "The mean plasma frequency is 0.44 eV for the majority spin and 0.00 eV for the minority spin, which add in squares. In these sums the two spins have 0.36 and 0.00 states per eV and atom. With one relaxation time, the current's spin polarisation is 100%, in favour of the majority spin.", "A plasma frequency under 0.2 eV may be mostly the k-mesh's noise.", "The remaining notes are on the crystal's structure and ground state.", "The magnetic order is undecided, since the lowest states are too close to rank with confidence.", "Spin–orbit coupling takes the ground state's density of states at the Fermi level from 0.33 to 0.48 per eV per atom."]}, "run_times": {"this_property": ["r²SCAN+rVV10 single point with band energies, 5 runs (12 atoms, 288 k-points, spin-polarised): from 59 s (bands at 85 k-points) to 1.7 min (bands at 320 k-points) on 16 vCPUs (Intel Xeon), summing to 6.7 min.", "BoltzTraP2, band interpolation and Boltzmann transport, 3 runs (12 atoms, 6 bands): from 4 s (85 irreducible k-points) to 4 s (557 irreducible k-points) on 4 vCPUs (AMD EPYC), summing to 12 s.", "Together these used 1.8 vCPU-hours."]}}